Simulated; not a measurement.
{"material": "amorphous Ge₇Se₉₃", "family": "infrared chalcogenide glasses", "design": {"base": "Se", "second": "Ge", "second_percent": 7, "third": null, "third_percent": 0, "fourth": null, "fourth_percent": 0}, "nominal_atomic_percent": {"Ge": 7.0, "Se": 93.0}, "method": "One cell of this glass, which learned potentials quenched from the melt and DFT then relaxed. One cell's values scatter about the glass's. The melts were cooled under a load, which was chosen to bring six trial glasses near their measured densities. So fast a quench leaves more disorder than a real glass has, and the composition may really crystallise or unmix. VASP then calculated the cells in r²SCAN+rVV10 at one k-point, without spin. A cell counts as relaxed if no force is over 0.15 eV/Å. A learned potential proposes how the ions follow a strain or a field, and directions in which it slides are pinned. That can leave one cell's modulus a fifth too high. The moduli are Voigt's averages, an upper bound. Neighbours are counted within 0.4 Å of the sum of their covalent radii but not across four-membered rings, and their means are over the atoms. The mean bond length averages each kind of bond's median. The formation energy is from the elements' crystals and molecules, whose runs had their own cutoff and k-meshes, with no correction. The electrons' responses are plain r²SCAN's. The spectrum is of independent electrons on a finer mesh, with the empty bands raised by HSE06's shift. Tauc's line is fitted where α is 100,000 to 400,000 per cm. The index is at 1550 nm, from that spectrum alone. The index leaves out the defects' absorption, below the Tauc gap or under 0.25 eV in r²SCAN. A nearly gapless cell's index can be a fifth from the others'.", "check_against_measurements": {"summary": "Against measurements on chalcogenide films and glasses, this method's mean error, and its root-mean-square error in a change, were: density 3% low and 4% (32 cases, and 1 with no value); Young's modulus 14% low and 20% (32 cases); index 7% high and 11% (18 cases); dielectric constant κ 4% high and 24% (8 cases, and 2 with no value); Tauc gap 22% low and 29% (27 cases). Over amorphous materials of all sorts, they were 1% high and 2% for 50 bond lengths, and 1% high and 13% for 53 coordination numbers. Between like materials the Tauc gap did no better than predicting no change. There were too few cases to judge dielectric constant κ. No formation energy or thermal conductivity was compared.", "properties": {"density": {"bar": "met", "least_change_taken_as_resolved": "10%"}, "Young's modulus": {"bar": "missed, with an error in a change of 20%, against a bar of 13% and 44% for predicting no change", "least_change_taken_as_resolved": "22%"}, "refractive index": {"bar": "missed, with an error in a change of 11%, against a bar of 3.5% and 22% for predicting no change", "least_change_taken_as_resolved": "13%"}, "mean bond length": {"bar": "missed, with an error in a change of 2.7% among films, against a bar of 2% and 22% for predicting no change", "least_change_taken_as_resolved": "4%"}, "mean coordination number": {"bar": "missed, with an error in a change of 13% (15% among films), against a bar of 10% and 69% for predicting no change", "least_change_taken_as_resolved": "17%"}}, "failed": {"Tauc gap, between like materials": "an error in a change of 29%, against a bar of 9% and 24% for predicting no change"}}, "atoms_in_the_cell": {"Ge": 7, "Se": 93}, "density_g_per_cm3": 4.189, "youngs_modulus_gpa": 12.203, "mean_coordination": 2.14, "mean_bond_length_angstrom": 2.363, "formation_energy_ev_per_atom": 0.029, "bulk_modulus_gpa": 10.536, "shear_modulus_gpa": 4.669, "failures": [], "structure_from_the_learned_potential": {"cubic_cell_side_angstrom": 14.552, "positions_angstrom": {"Ge": [[11.766, 13.518, 8.325], [12.841, 5.057, 5.613], [12.582, 8.096, 4.107], [4.074, 1.251, 5.625], [2.025, 10.894, 8.533], [3.94, 13.126, 6.903], [9.124, 12.709, 9.64]], "Se": [[12.253, 0.999, 13.218], [7.931, 7.028, 9.387], [1.045, 0.652, 14.145], [3.432, 11.551, 5.207], [8.011, 12.94, 0.414], [4.181, 1.79, 13.847], [0.455, 4.503, 2.293], [4.19, 11.8, 8.843], [7.26, 4.93, 0.496], [7.991, 3.175, 5.98], [13.613, 5.995, 12.103], [5.848, 14.32, 6.241], [12.661, 11.98, 6.774], [13.526, 13.481, 5.16], [10.717, 1.784, 9.595], [10.839, 8.29, 9.218], [4.992, 6.474, 4.305], [5.641, 3.494, 10.494], [11.855, 11.217, 2.696], [3.826, 0.998, 3.25], [13.536, 14.272, 0.264], [3.616, 10.737, 12.454], [10.836, 10.17, 0.866], [13.071, 8.722, 8.833], [9.131, 9.036, 4.823], [2.628, 4.452, 5.646], [11.898, 0.559, 4.801], [9.574, 4.609, 0.022], [7.937, 10.701, 9.076], [0.881, 0.761, 11.778], [7.053, 0.465, 1.046], [6.135, 14.391, 10.256], [2.207, 4.706, 9.468], [8.788, 11.285, 5.381], [7.452, 6.905, 1.734], [13.993, 11.133, 13.691], [2.189, 13.68, 10.783], [13.757, 9.921, 3.133], [9.111, 4.062, 11.214], [1.558, 0.71, 2.852], [10.348, 14.421, 3.11], [14.324, 6.849, 5.118], [7.29, 6.155, 3.937], [7.54, 7.632, 12.965], [1.404, 10.917, 6.201], [12.156, 5.249, 7.928], [11.379, 12.239, 10.279], [10.281, 2.809, 1.301], [5.784, 11.534, 12.246], [7.068, 11.226, 6.965], [2.922, 7.57, 7.525], [13.966, 3.014, 5.377], [10.792, 8.152, 11.602], [6.585, 7.256, 7.544], [14.099, 3.685, 0.323], [10.286, 3.082, 6.038], [6.547, 1.656, 13.644], [3.766, 4.067, 13.679], [3.318, 3.037, 10.645], [2.439, 12.152, 0.917], [2.781, 9.964, 1.66], [11.377, 6.857, 2.579], [12.779, 1.091, 8.649], [2.344, 0.311, 6.97], [11.157, 8.682, 5.951], [5.553, 7.66, 11.731], [4.588, 3.438, 6.381], [7.48, 2.157, 3.91], [13.931, 6.455, 8.779], [8.278, 14.493, 4.184], [11.663, 11.421, 13.608], [4.534, 6.208, 8.45], [2.041, 6.097, 1.606], [12.679, 5.443, 14.183], [0.116, 9.624, 11.997], [4.713, 8.795, 4.654], [6.367, 11.384, 0.046], [6.4, 1.81, 9.038], [0.758, 7.496, 12.743], [9.51, 14.07, 7.721], [8.975, 9.438, 12.326], [8.713, 4.787, 9.022], [11.372, 3.448, 11.208], [0.516, 12.294, 9.748], [4.056, 8.569, 13.312], [8.15, 13.987, 11.389], [4.986, 9.756, 2.541], [10.194, 1.063, 14.253], [1.003, 12.964, 2.65], [10.852, 5.01, 4.275], [2.056, 8.72, 9.443], [1.027, 3.687, 7.204], [4.041, 4.933, 1.339]]}}, "structure_relaxed_by_dft": {"cubic_cell_side_angstrom": 14.602, "positions_angstrom": {"Ge": [[11.955, 13.267, 8.318], [13.405, 5.033, 5.813], [12.387, 8.007, 4.409], [4.213, 1.322, 5.446], [2.079, 11.033, 8.577], [3.984, 13.233, 6.782], [9.216, 12.732, 9.59]], "Se": [[12.295, 1.064, 13.306], [7.978, 6.941, 9.716], [1.048, 0.688, 14.039], [3.616, 11.445, 5.278], [8.021, 13.209, 0.389], [4.182, 1.838, 13.911], [0.395, 4.701, 2.2], [4.165, 12.111, 8.878], [7.029, 5.095, 0.417], [8.408, 3.314, 5.995], [13.502, 6.131, 12.168], [5.937, 14.375, 6.121], [12.771, 11.645, 6.799], [13.592, 13.157, 5.136], [11.134, 1.759, 9.077], [10.914, 8.167, 9.61], [4.932, 6.365, 4.505], [5.648, 3.491, 10.349], [11.607, 11.26, 2.836], [3.98, 1.312, 3.073], [13.609, 14.489, 0.346], [3.604, 10.932, 12.523], [10.561, 10.387, 0.93], [13.043, 8.848, 8.972], [8.905, 8.831, 5.03], [2.665, 4.406, 5.963], [12.11, 0.309, 4.822], [9.303, 4.803, 14.372], [7.992, 10.735, 9.09], [0.652, 0.877, 11.711], [7.175, 0.752, 0.957], [6.176, 14.428, 10.342], [2.096, 4.635, 9.737], [8.71, 11.146, 5.362], [7.366, 6.929, 1.865], [13.855, 11.306, 13.892], [2.038, 13.985, 10.591], [13.396, 9.774, 3.191], [9.24, 3.524, 10.951], [1.711, 0.821, 2.7], [10.556, 14.553, 3.046], [14.445, 7.058, 5.133], [7.222, 5.977, 3.975], [7.503, 7.986, 13.222], [1.52, 10.963, 6.221], [12.472, 5.316, 8.003], [11.426, 12.191, 10.358], [10.173, 3.12, 1.128], [5.781, 11.686, 12.45], [7.045, 11.266, 7.013], [2.969, 7.69, 7.674], [14.067, 2.91, 5.288], [10.806, 8.213, 11.982], [6.703, 7.338, 7.851], [13.99, 3.767, 0.312], [10.686, 3.165, 6.008], [6.545, 1.795, 13.566], [3.717, 4.099, 13.77], [3.378, 2.987, 10.798], [2.368, 12.092, 0.868], [2.293, 9.88, 1.598], [11.089, 6.582, 2.956], [13.177, 0.719, 8.471], [2.361, 0.336, 6.581], [10.89, 8.404, 6.232], [5.586, 7.808, 11.843], [4.759, 3.46, 6.35], [7.719, 2.166, 4.004], [14.12, 6.711, 8.872], [8.466, 14.557, 4.13], [11.537, 11.675, 13.8], [4.611, 6.345, 8.587], [2.049, 6.208, 1.477], [12.457, 5.379, 14.144], [14.566, 9.806, 12.2], [4.765, 8.692, 4.356], [6.296, 11.701, 0.215], [6.178, 1.676, 8.925], [0.536, 7.644, 12.935], [9.746, 13.869, 7.56], [8.999, 9.657, 12.479], [8.642, 4.703, 9.042], [11.574, 3.315, 10.888], [0.48, 12.32, 9.794], [3.933, 8.657, 13.244], [8.319, 14.146, 11.28], [4.504, 9.101, 2.021], [10.205, 1.215, 14.311], [1.354, 13.129, 2.823], [11.794, 4.558, 3.996], [2.122, 8.874, 9.559], [1.293, 3.656, 7.726], [4.027, 4.969, 1.389]]}}, "run_times": ["melt and quench on a learned NEP in LAMMPS, and an anneal on PET-MAD-S 1.6, 6 runs (100 atoms): 936 to 1,429 s each on 4 vCPUs (AMD EPYC).", "r²SCAN+rVV10 relaxation in VASP, 6 runs (100 atoms): 506 to 984 s each on 16 vCPUs (AMD EPYC, Intel Xeon).", "r²SCAN response to a field in VASP, 4 runs (100 atoms): 1,114 to 1,847 s each on 16 vCPUs (AMD EPYC, Intel Xeon).", "r²SCAN+rVV10 force constants in VASP, 4 runs (100 atoms): 603 to 764 s each on 16 vCPUs (AMD EPYC).", "r²SCAN+rVV10 elastic constants in VASP, 6 runs (100 atoms): 727 to 1,320 s each on 16 vCPUs (AMD EPYC, Intel Xeon).", "HSE06 levels in VASP, 4 runs (100 atoms): 178 to 355 s each on 16 vCPUs (AMD EPYC).", "r²SCAN optical spectrum in VASP, 4 runs (100 atoms): 421 to 808 s each on 16 vCPUs (AMD EPYC)."]}